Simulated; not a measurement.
{"formula": "BiCuMo2O8", "space_group": "P1", "property": "elastic stiffness", "method": {"name": "r²SCAN, from the stresses under strains of about 1% with the atoms relaxed, at 0 K", "program": "dft", "known_error": "In our tests of r²SCAN on semiconductors and insulators without moments, the bulk modulus was typically 6% from the measured one (167 crystals), and the shear modulus 4%, mostly too high (57)."}, "notes": ["The constants are the independent ones, in Voigt's notation, with x along a and y in the plane of a and b.", "The first three moduli are a polycrystal's, as Hill's means of Reuss's and Voigt's bounds, and they give the sound speeds and the Debye temperature. The hydrostatic bulk modulus is a single crystal's, in the limit of zero pressure. The minimum conductivity is Cahill's estimate of what vibrations alone would carry in the same solid fully disordered, at high temperature, and isn't the crystal's.", "An elastically stable crystal can still have unstable vibrations.", "The values leave out spin–orbit coupling.", "The remaining notes are on the crystal's structure and ground state.", "r²SCAN binds monovalent Cu in oxides too weakly against divalent Cu and the metal, by about 0.1 eV for each Cu atom in our test against measurement. So it makes Cu₂O unstable against CuO and Cu, though the real one is stable.", "r²SCAN puts Cu's and Ag's filled d levels too high, so such a compound's gap is typically 0.8 to 1.5 eV too narrow, and can close."], "values": {"bulk_modulus_GPa": 85.6, "shear_modulus_GPa": 41.9, "young_modulus_GPa": 108, "poisson_ratio": 0.29, "elastically_stable": true, "elastic_constants_GPa": {"C11": 153, "C12": 79.8, "C13": 48.5, "C22": 196, "C23": 74.9, "C33": 104, "C44": 53.4, "C55": 49.8, "C66": 48.3, "C14": 13.2, "C15": 14.5, "C16": -8.3, "C24": 6.8, "C25": 14.3, "C26": -31.8, "C34": 10.2, "C35": -17.6, "C36": -18.8, "C45": -13.7, "C46": 2.4, "C56": 6.7}, "density_g_per_cm3": 6.25, "hydrostatic_bulk_modulus_GPa": 75.7, "bulk_modulus_bounds_GPa": [75.7, 95.4], "shear_modulus_bounds_GPa": [36.8, 46.9], "universal_anisotropy_index": 1.6, "bulk_over_shear_modulus": 2.04, "young_moduli_along_x_y_z_GPa": [108, 109, 59.6], "linear_compressibilities_along_x_y_z_per_TPa": [3.8, 1.38, 8.03], "longitudinal_sound_speed_km_per_s": 4.76, "transverse_sound_speed_km_per_s": 2.59, "mean_sound_speed_km_per_s": 2.89, "debye_temperature_K": 365, "minimum_lattice_thermal_conductivity_W_per_m_K": 0.99}, "structure": {"cell": {"a": 4.985, "b": 6.056, "c": 6.143, "alpha": 110.06, "beta": 92.56, "gamma": 112.6}, "sites": [["Bi", "1a", 0, 0, 0], ["Cu", "1a", 0.4731, 0.9831, 0.4766], ["Mo", "1a", 0.2372, 0.4673, 0.6696], ["Mo", "1a", 0.7626, 0.5329, 0.3332], ["O", "1a", -0.0066, 0.2525, 0.7798], ["O", "1a", 0.0201, 0.753, 0.2311], ["O", "1a", 0.0374, 0.6939, 0.6668], ["O", "1a", 0.4496, 0.2918, 0.5222], ["O", "1a", 0.4982, 0.7246, 0.9261], ["O", "1a", 0.5091, 0.2792, 0.0737], ["O", "1a", 0.5495, 0.7091, 0.4764], ["O", "1a", 0.961, 0.3069, 0.3402]], "relaxed_in": "r²SCAN", "starting_structure": "a calculated one from the Alexandria database"}, "ground_state": {"method": "r²SCAN", "program": "dft", "energy_above_hull_meV_per_atom": 14, "magnetic_order": "none"}, "run_times": {"this_property": ["r²SCAN relaxation in a fixed cell for the elastic constants, 13 runs (12 atoms, 378 k-points): from 26 s (1 step) to 83 s (9 steps) on 16 vCPUs (AMD EPYC), summing to 15 min.", "r²SCAN single point for the elastic constants (12 atoms, 378 k-points): 19 s on 16 vCPUs (AMD EPYC).", "Together these used 4.2 vCPU-hours."]}}